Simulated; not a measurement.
{"formula": "Cu5Ga2Al", "space_group": "I4/mmm", "property": "electric field gradients and quadrupole couplings", "method": {"name": "r²SCAN", "program": "dft", "known_error": "In our tests on 74 crystals, 83 quadrupole couplings of various elements lay typically 10% from the measured ones, and within 25% four times in five, though small ones can be far off."}, "notes": ["The gradients are for atoms at rest. Vzz is the tensor's principal value of largest size. A coupling is the size of eQVzz/h, for the isotope's tabulated quadrupole moment Q (Stone, IAEA, INDC(NDS)-0833, 2021). A site's number counts its element's sites in the structure's order."], "caution": "Some of these results are doubtful; see the notes after them.", "values": {"sites": {"Cu1": {"Vzz_1e21_V_per_m2": -0.97, "asymmetry": 0.0, "Vzz_axis": "along c", "isotope": "63Cu", "quadrupole_coupling_size_MHz": 5.18, "highest_NQR_line_MHz": 2.59}, "Cu2": {"Vzz_1e21_V_per_m2": -1.47, "asymmetry": 0.49, "Vzz_axis": "at right angles to c", "isotope": "63Cu", "quadrupole_coupling_size_MHz": 7.83, "highest_NQR_line_MHz": 4.07}, "Ga": {"Vzz_1e21_V_per_m2": -0.95, "asymmetry": 0.0, "isotope": "69Ga", "quadrupole_coupling_size_MHz": 3.91, "highest_NQR_line_MHz": 1.95}, "Al": {"Vzz_1e21_V_per_m2": 0.29, "asymmetry": 0.0, "isotope": "27Al", "quadrupole_coupling_size_MHz": 1.03, "highest_NQR_line_MHz": 0.308}}}, "structure": {"cell": {"a": 3.757, "c": 14.286}, "sites": [["Cu", "2a", 0, 0, 0], ["Cu", "8g", 0, 0.5, 0.1236], ["Ga", "4e", 0, 0, 0.2491], ["Al", "2b", 0, 0, 0.5]], "relaxed_in": "r²SCAN", "starting_structure": "a calculated one from the Alexandria database"}, "ground_state": {"method": "r²SCAN", "program": "dft", "energy_above_hull_meV_per_atom": 62, "magnetic_order": "none"}, "notes_on_the_results": {"notes": ["At Cu1, a coarser mesh of k-points changes the gradient by 9%.", "At Cu2, a coarser mesh of k-points changes the gradient by 5%.", "By Löwdin's projections, Cu1's d orbitals hold 9.75 electrons, and dxy + dx²−y² − (dxz + dyz)/2 − dz² is −0.03, with z along the axis of Vzz; Cu2's d orbitals hold 9.73 electrons, and dxy + dx²−y² − (dxz + dyz)/2 − dz² is −0.02, with z along the axis of Vzz. These counts move charge from anions to cations, so they compare only between sites with like neighbours, and to about 0.03 electron. A positive imbalance makes Vzz more positive, but uneven p orbitals, which aren't counted, often outweigh it.", "At Ga and Al, a coarser mesh of k-points may change the gradient by up to a quarter, or by 0.04 × 10²¹ V/m² where it is small."]}, "run_times": {"this_property": ["r²SCAN single point with electric field gradients (8 atoms, 3,888 k-points): 17 s on 16 vCPUs (AMD EPYC).", "r²SCAN single point with electric field gradients (8 atoms, 1,728 k-points): 24 s on 4 vCPUs (AMD EPYC).", "r²SCAN single point (8 atoms, 1,125 k-points): 28 s on 4 vCPUs (AMD EPYC).", "Together these used 8.0 vCPU-minutes."]}}